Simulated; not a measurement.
{"fragment": "MoO(NH)(OH)", "formula": "MoH2NO2", "face": "β-Mo₂N(001)", "about": "Part of a network of reactions for the thermal atomic layer deposition of Mo2N on itself. The slab was cut from the crystal at rev-vdW-DF2's lattice (a = 4.244, c = 7.987 Å), and is 10.3 Å thick, with its lowest 67% of atoms held and Mo and N outermost. In rev-vdW-DF2 it had the lowest surface energy of 12 endings with the film's own formula, of 8 low-index faces that aren't polar, each in its smallest cell. In rev-vdW-DF2's tests of this slab with Cl, CO and an adatom, a finer k-mesh than the energies' moved an energy of adsorption by up to 0.03 eV (1.3%), a wider cell (where the site was the same) by 0.01 eV (0.4%), and more held layers by 0.01 eV (0.6%), where the percentages are of those energies' mean size. In rev-vdW-DF2 3.5% of the bulk crystal's phonon modes are imaginary, down to 125i cm⁻¹, so it may distort, though this slab didn't. By that functional's static energies this ending would take up more N wherever the film is stable, so a lone fragment here binds to a face that would probably be partly covered. Vibrations are taken on a rigid slab, so by the reduced mass the stretch of a bond to one of its N, other than H's, can be a quarter or more too low. The film is taken to be this form of the crystal, though it may grow in another, or be amorphous.", "method": "Plane-wave PAW DFT. rev-vdW-DF2 made the structures and vibrations, from starts that learned potentials proposed, and r²SCAN+rVV10, optB88-vdW and RPBE are single points on those structures. optB88-vdW is close kin to rev-vdW-DF2, so their agreement shows little, and RPBE has no dispersion, so it binds large fragments too weakly. A star marks what is adsorbed. Each fragment is alone in its cell on a clean face, where a film that grows is crowded and rough. Energies are electronic, with no zero-point energy unless they say so. The slab is Mo72N36, with its lowest 72 atoms held, in a cell of 1.08 nm² by 27.5 Å, with a dipole correction. Its k-mesh is 2×2 shifted for structures and 3×3 shifted for energies, which are extrapolated from a Gaussian smearing of 0.2 eV. Each energy had a search for lower electronic states. rev-vdW-DF2's also tested for a magnet, and the other methods have spin only where it found one. Free molecules and solids were relaxed in rev-vdW-DF2 too, in cells and meshes of their own, and each method has one cutoff for them and the slab. Atoms count as bonded within 1.22 times the sum of their covalent radii plus 0.1 Å, and hollows of different stacking aren't told apart. Wavenumbers are with the slab held still, so by the reduced mass the stretch of a bond to one of its atoms is too low, by up to about half where that atom is much the lighter.", "search": "The learned potential PET-MAD relaxed 112 starts, which were made by docking it at random sites. It then tried 64 changes to the lowest. Another learned potential relaxed 144 more starts. DFT relaxed 5 of the proposed structures.", "known_errors": ["Against 9 binding energies of H, O and small molecules on Ru, Rh and Ir, derived from measurements, the mean absolute error was 0.33 eV (29% of the mean size) in rev-vdW-DF2, 0.49 (43%) in r²SCAN+rVV10, 0.33 (29%) in optB88-vdW and 0.29 (25%) in RPBE. In rev-vdW-DF2, all of them were too strong. RPBE's error is mostly that of NH₃ and two alkanes, which it binds too weakly or not at all. In rev-vdW-DF2, 7 differences between them of over 0.2 eV (0.61 on average) were 25% off, and 100% had the right sign. So rev-vdW-DF2 missed our pass mark (0.2 eV and 25%, with differences under 50% off and 85% right in sign). Trends between faces are barely tested. No measured case had a halogen, a precursor or a large ligand, or was on Mo or a compound.", "In all 26 whole reactions that were checked against tabulated enthalpies (of metal halides, carbonyls and RuO₄), all four methods put the way from the gaseous precursor to the film too far uphill, by a mean 1.6 to 1.9 eV a molecule (47% to 57% of the mean size). Their spread doesn't show this error, and how it's shared among the steps is unknown.", "A random 75 early fragments were searched again, about three times as hard and from another seed. In rev-vdW-DF2 that found a state over 0.1 eV lower (3% of a mean formation energy) in 6 of them, by at most 0.8 eV. The larger ones among them had had about 50 to 65 starts on PET-MAD, where later ones have 112."], "first_starts_that_became_something_else_on_PET-MAD": {"MoO(OH)N* + H*": 3, "Mo(NH)(OH)* + O*": 1}, "formation_energy_eV": {"reaction": "Mo(solid) + NH3(g) + 2 H2O(g) → MoO(NH)(OH)* + 2.5 H2(g)", "rev-vdW-DF2": -2.38, "r²SCAN+rVV10": -2.47, "optB88-vdW": -2.65, "RPBE": -1.16, "range": "1.49 eV, 69% of their mean size (0.27 eV without RPBE)", "signs": "agree"}, "in_rev-vdW-DF2": {"bonded": "Mo to 4 Mo; N to 1 Mo; O to 1 Mo (×2)", "bonds_to_the_slab_Å": {"Mo1–Mo(s)": [2.72, 2.74, 2.84, 3.03], "N2–Mo(s)": [2.03], "O4–Mo(s)": [2.15], "O6–Mo(s)": [2.01]}, "own_bonds_Å": {"Mo1–N2": 1.9, "N2–H3": 1.02, "Mo1–O4": 2.06, "O4–H5": 0.97, "Mo1–O6": 1.82}, "bader_charge_e": -1.05, "bader_charges_e": {"Mo1": 1.34, "N2": -1.21, "H3": 0.37, "O4": -1.17, "H5": 0.55, "O6": -0.94}, "work_function_eV": {"clean": 4.15, "with_it": 3.83}, "d_band_centre_of_the_bonded_atoms_when_clean_eV": -0.3, "largest_move_of_a_slab_atom_Å": 0.16, "wavenumbers_cm-1": "100 118 161 189 207 283 342 375 419 448 462 564 686 710 738 749 3403 3624", "poses_and_their_eV_above_it_on_the_structures_mesh": [["Mo to 4 Mo; N to 1 Mo; O to 1 Mo (×2)", 0.0], ["Mo to 3 Mo; N to 1 Mo; O to 1 Mo", 0.06], ["Mo to 3 Mo; N to 2 Mo; O to 1 Mo", 0.14], ["Mo to 4 Mo; N to 1 Mo; O to 1 Mo (×2)", 0.22]], "structure_Å": "Mo1 0.00 0.00 1.71; N2 -1.58 1.05 1.89; H3 -2.08 1.49 2.67; O4 1.15 -1.70 1.96; H5 1.97 -1.61 2.47; O6 1.34 1.24 1.75; Mo(s) -1.59 -1.63 -0.30; Mo(s) 1.36 1.28 -0.26; Mo(s) -1.61 1.24 -0.13; Mo(s) 1.28 -1.68 -0.19"}, "run_times": ["a search for a fragment's poses with the learned potential PET-MAD (114 atoms): 1,010 s on 16 vCPUs (AMD EPYC).", "relaxations with a learned potential, and not DFT (114 atoms): 23 s on one shared H100.", "rev-vdW-DF2 relaxation of a slab, 6 runs (108 to 114 atoms): 56 to 319 s each on 16 vCPUs (AMD EPYC, Intel Xeon).", "rev-vdW-DF2 single point on a slab, with a search for lower electronic states, 3 runs (108 to 114 atoms): 31 to 1,487 s each on 16 vCPUs (AMD EPYC, Intel Xeon).", "r²SCAN+rVV10 single point on a slab, with a search for lower electronic states, 2 runs (108 to 114 atoms): 227 to 649 s each on 16 vCPUs (AMD EPYC, Intel Xeon).", "optB88-vdW single point on a slab, with a search for lower electronic states, 2 runs (108 to 114 atoms): 81 to 95 s each on 16 vCPUs (AMD EPYC, Intel Xeon).", "RPBE single point on a slab, with a search for lower electronic states, 2 runs (108 to 114 atoms): 65 to 122 s each on 16 vCPUs (AMD EPYC, Intel Xeon).", "rev-vdW-DF2 force constants of an adsorbate by finite differences in the DFT code (114 atoms): 949 s on 16 vCPUs (AMD EPYC)."]}